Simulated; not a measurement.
{"series": "Ions by the loss of X from SnEtX2, in the gas", "what_changes": "the ligand X", "about": "These values are gathered from the members' own records, and the series may have further members that aren't given here. A pair of members is compared in the methods that have both. The methods disagree on it if two put it in opposite orders, each by more than any stated margin, and it's otherwise too close to tell if one is within that margin. Signs are counted likewise. A percentage is null where the mean size is within the margin. Agreement between methods doesn't show that they're right.", "quantities": [{"quantity": "the threshold at 0 K of dissociative attachment, with the electron on what is lost, in eV", "methods_and_checks": ["A threshold is the least energy that an electron has to bring for the parts at rest, with no barrier or resonance calculated, and a negative one means that the step gives out energy. Single points in PySCF, in a triple-zeta basis with diffuse functions (quadruple zeta for CCSD(T)), on ωB97X-D3(BJ) structures, with a shared spin–orbit shift and, unless the value is vertical, zero-point energy. A member may never have been made. Each ion has the lowest form that any start reached. Other isomers weren't searched for, and may lie lower. Thresholds of attachment aren't checked against measurements."], "members": [{"member": "e⁻ + SnH2Et → SnHEt + H⁻ (X = H)", "ωB97M-V": 1.26, "PBE0-D3(BJ)": 1.43, "r²SCAN-D4": 1.46, "B2GP-PLYP-D3(BJ)": 1.41, "CCSD(T)": 1.28}, {"member": "e⁻ + SnMe2Et → SnMeEt + CH3⁻ (X = Me)", "ωB97M-V": 1.63, "PBE0-D3(BJ)": 1.77, "r²SCAN-D4": 1.75, "B2GP-PLYP-D3(BJ)": 1.64, "CCSD(T)": 1.6}, {"member": "e⁻ + SnEtCl2 → SnEtCl + Cl⁻ (X = Cl)", "ωB97M-V": -0.96, "PBE0-D3(BJ)": -0.81, "r²SCAN-D4": -0.73, "B2GP-PLYP-D3(BJ)": -0.95, "CCSD(T)": -0.97}], "agreement": {"margin": 0.05, "all methods": {"on_each_member's_sign": {"agree": 3, "disagree": 0}, "on_each_pair's_order": {"agree": 3, "disagree": 0}}, "PBE0-D3(BJ) against ωB97M-V": {"on_each_member's_sign": {"agree": 3, "disagree": 0}, "on_each_pair's_order": {"agree": 3, "disagree": 0}, "mean_difference": 0.153, "mean_absolute_difference_as_percent_of_the_mean_size": 11.9, "mean_absolute_difference_in_changes_between_members_as_percent_of_their_mean_size": 1.2}, "r²SCAN-D4 against ωB97M-V": {"on_each_member's_sign": {"agree": 3, "disagree": 0}, "on_each_pair's_order": {"agree": 3, "disagree": 0}, "mean_difference": 0.183, "mean_absolute_difference_as_percent_of_the_mean_size": 14.3, "mean_absolute_difference_in_changes_between_members_as_percent_of_their_mean_size": 4.2}, "B2GP-PLYP-D3(BJ) against ωB97M-V": {"on_each_member's_sign": {"agree": 3, "disagree": 0}, "on_each_pair's_order": {"agree": 3, "disagree": 0}, "mean_difference": 0.0567, "mean_absolute_difference_as_percent_of_the_mean_size": 4.4, "mean_absolute_difference_in_changes_between_members_as_percent_of_their_mean_size": 5.4}, "CCSD(T) against ωB97M-V": {"on_each_member's_sign": {"agree": 3, "disagree": 0}, "on_each_pair's_order": {"agree": 3, "disagree": 0}, "mean_difference": -0.00667, "mean_absolute_difference_as_percent_of_the_mean_size": 1.6, "mean_absolute_difference_in_changes_between_members_as_percent_of_their_mean_size": 1.9}}}, {"quantity": "the threshold at 0 K of dissociative ionisation, in eV", "methods_and_checks": ["A threshold is the least energy that an electron has to bring for the parts at rest, with no barrier or resonance calculated, and a negative one means that the step gives out energy. Single points in PySCF, in a triple-zeta basis with diffuse functions (quadruple zeta for CCSD(T)), on ωB97X-D3(BJ) structures, with a shared spin–orbit shift and, unless the value is vertical, zero-point energy. A member may never have been made. Each ion has the lowest form that any start reached. Other isomers weren't searched for, and may lie lower. The check that follows covers only the members that are marked as within it. On 16 measured thresholds of dissociative ionisation (of halomethanes, three hydrides and three carbonyls), ωB97M-V is off by a mean of 0.25 eV (2.1%), which passes the limit of 3% that was set beforehand, as do its trends."], "members": [{"member": "e⁻ + SnH2Et → SnHEt⁺ + H + 2 e⁻ (X = H)", "ωB97M-V": 9.87, "PBE0-D3(BJ)": 9.77, "r²SCAN-D4": 9.86, "B2GP-PLYP-D3(BJ)": 9.76, "CCSD(T)": 9.95}, {"member": "e⁻ + SnMe2Et → SnMeEt⁺ + CH3 + 2 e⁻ (X = Me)", "ωB97M-V": 9.18, "PBE0-D3(BJ)": 9.09, "r²SCAN-D4": 8.98, "B2GP-PLYP-D3(BJ)": 9.08, "CCSD(T)": 9.26}, {"member": "e⁻ + SnEtCl2 → SnEtCl⁺ + Cl + 2 e⁻ (X = Cl)", "ωB97M-V": 10.75, "PBE0-D3(BJ)": 10.69, "r²SCAN-D4": 10.73, "B2GP-PLYP-D3(BJ)": 10.64, "CCSD(T)": 10.75}], "agreement": {"margin": 0.05, "all methods": {"on_each_member's_sign": {"agree": 3, "disagree": 0}, "on_each_pair's_order": {"agree": 3, "disagree": 0}}, "PBE0-D3(BJ) against ωB97M-V": {"on_each_member's_sign": {"agree": 3, "disagree": 0}, "on_each_pair's_order": {"agree": 3, "disagree": 0}, "mean_difference": -0.0833, "mean_absolute_difference_as_percent_of_the_mean_size": 0.8, "mean_absolute_difference_in_changes_between_members_as_percent_of_their_mean_size": 2.5}, "r²SCAN-D4 against ωB97M-V": {"on_each_member's_sign": {"agree": 3, "disagree": 0}, "on_each_pair's_order": {"agree": 3, "disagree": 0}, "mean_difference": -0.0767, "mean_absolute_difference_as_percent_of_the_mean_size": 0.8, "mean_absolute_difference_in_changes_between_members_as_percent_of_their_mean_size": 12.1}, "B2GP-PLYP-D3(BJ) against ωB97M-V": {"on_each_member's_sign": {"agree": 3, "disagree": 0}, "on_each_pair's_order": {"agree": 3, "disagree": 0}, "mean_difference": -0.107, "mean_absolute_difference_as_percent_of_the_mean_size": 1.1, "mean_absolute_difference_in_changes_between_members_as_percent_of_their_mean_size": 0.6}, "CCSD(T) against ωB97M-V": {"on_each_member's_sign": {"agree": 3, "disagree": 0}, "on_each_pair's_order": {"agree": 3, "disagree": 0}, "mean_difference": 0.0533, "mean_absolute_difference_as_percent_of_the_mean_size": 0.5, "mean_absolute_difference_in_changes_between_members_as_percent_of_their_mean_size": 5.1}}}, {"quantity": "the threshold at 0 K of dissociative attachment, with the electron on what remains, in eV", "methods_and_checks": ["A threshold is the least energy that an electron has to bring for the parts at rest, with no barrier or resonance calculated, and a negative one means that the step gives out energy. Single points in PySCF, in a triple-zeta basis with diffuse functions (quadruple zeta for CCSD(T)), on ωB97X-D3(BJ) structures, with a shared spin–orbit shift and, unless the value is vertical, zero-point energy. A member may never have been made. Each ion has the lowest form that any start reached. Other isomers weren't searched for, and may lie lower. Thresholds of attachment aren't checked against measurements."], "members": [{"member": "e⁻ + SnH2Et → SnHEt⁻ + H (X = H)", "ωB97M-V": 1.07, "PBE0-D3(BJ)": 0.98, "r²SCAN-D4": 0.99, "B2GP-PLYP-D3(BJ)": 0.98, "CCSD(T)": 1.0}, {"member": "e⁻ + SnMe2Et → SnMeEt⁻ + CH3 (X = Me)", "ωB97M-V": 0.93, "PBE0-D3(BJ)": 0.88, "r²SCAN-D4": 0.7, "B2GP-PLYP-D3(BJ)": 0.84, "CCSD(T)": 0.85}, {"member": "e⁻ + SnEtCl2 → SnEtCl⁻ + Cl (X = Cl)", "ωB97M-V": 1.39, "PBE0-D3(BJ)": 1.44, "r²SCAN-D4": 1.49, "B2GP-PLYP-D3(BJ)": 1.35, "CCSD(T)": 1.3}], "agreement": {"margin": 0.05, "all methods": {"on_each_member's_sign": {"agree": 3, "disagree": 0}, "on_each_pair's_order": {"agree": 3, "disagree": 0}}, "PBE0-D3(BJ) against ωB97M-V": {"on_each_member's_sign": {"agree": 3, "disagree": 0}, "on_each_pair's_order": {"agree": 3, "disagree": 0}, "mean_difference": -0.03, "mean_absolute_difference_as_percent_of_the_mean_size": 5.6, "mean_absolute_difference_in_changes_between_members_as_percent_of_their_mean_size": 30.4}, "r²SCAN-D4 against ωB97M-V": {"on_each_member's_sign": {"agree": 3, "disagree": 0}, "on_each_pair's_order": {"agree": 3, "disagree": 0}, "mean_difference": -0.07, "mean_absolute_difference_as_percent_of_the_mean_size": 12.1, "mean_absolute_difference_in_changes_between_members_as_percent_of_their_mean_size": 71.7}, "B2GP-PLYP-D3(BJ) against ωB97M-V": {"on_each_member's_sign": {"agree": 3, "disagree": 0}, "on_each_pair's_order": {"agree": 3, "disagree": 0}, "mean_difference": -0.0733, "mean_absolute_difference_as_percent_of_the_mean_size": 6.5, "mean_absolute_difference_in_changes_between_members_as_percent_of_their_mean_size": 10.9}, "CCSD(T) against ωB97M-V": {"on_each_member's_sign": {"agree": 3, "disagree": 0}, "on_each_pair's_order": {"agree": 3, "disagree": 0}, "mean_difference": -0.08, "mean_absolute_difference_as_percent_of_the_mean_size": 7.1, "mean_absolute_difference_in_changes_between_members_as_percent_of_their_mean_size": 4.3}}}]}